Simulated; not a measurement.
{"formula": "RbSeF5", "space_group": "Pnma", "property": "lattice thermal conductivity", "of": {"temperature_K": 600}, "method": {"name": "the phonons' Boltzmann equation with three-phonon, four-phonon and isotope scattering, and wave-like tunnelling between branches, on forces from r²SCAN", "program": "The DFT code, phono3py 4.13 and FourPhonon 1.3, with our own scripts for the force constants", "known_error": "In our tests near 300 K, some in PBEsol, crystals that were too anharmonic for this method or had imaginary modes came out at 0.3 to 4 times the measured value."}, "notes": ["The crystal is taken as perfectly ordered, and any mixing of its elements on one kind of site, as in a solid solution, would usually lower the conductivity, and greatly if their masses differ widely.", "An element's sites are numbered in the order in which the structure lists them.", "Wavevectors q are in the reciprocal axes of the conventional cell.", "The remaining notes are on the crystal's structure and ground state.", "The gap of a halide in r²SCAN is typically 25 to 35% too narrow, by our tests."], "caution": "Some of these results are doubtful; see the notes after them.", "values": {"conductivity_W_per_m_K": null}, "structure": {"cell": {"a": 10.01, "b": 6.083, "c": 7.75}, "sites": [["Rb", "4c", 0.1636, 0.25, 0.1379], ["Se", "4c", 0.0845, 0.25, 0.6394], ["F", "4c", 0.2524, 0.25, 0.6985], ["F", "8d", 0.071, 0.0336, 0.809], ["F", "8d", 0.1407, 0.0366, 0.4815]], "relaxed_in": "r²SCAN", "starting_structure": "a guess, made by putting other elements into another crystal's structure, and relaxing or resizing it with learned potentials"}, "ground_state": {"method": "r²SCAN", "program": "dft", "energy_above_hull_meV_per_atom": 0, "magnetic_order": "none"}, "notes_on_the_results": {"notes": ["The conductivity isn't settled, since at 600 K the calculated widths of its phonons are on average 30.5% of their frequencies, counting none as over 100%, and we trust this perturbation theory only up to 8%. Without four-phonon scattering, whose calculated rates are unsure once they are so high, the mean width would be 10.0%. The fitted force constants give no imaginary phonon.", "The solution itself came to 0.56 W/(m K), as a mean over directions. That and the figures below may be far off, and count as no values. In our tests, crystals that were too anharmonic mostly came out at 0.4 to 0.9 times their measured conductivities, but CuI at 4 times. The force constants were fitted to the forces in 50 randomly displaced supercells, with Born charges found by perturbation theory with r²SCAN.", "By direction, the solution came to 0.44 W/(m K) along a, 0.64 along b and 0.60 along c.", "The heat capacity is 2.35 MJ/(m³ K). In displacements as large as classical thermal motion's, the cubic forces are 25% of the harmonic ones. The strongest bonds set that figure, which says little of a loosely held atom. Over all the modes, most of which carry little heat, the phonons' widths are on average 30.5% of their frequencies, and would be 10.0% without four-phonon scattering. Four-phonon collisions make 38% of the scattering of those that carry the heat.", "Half of the heat is carried by phonons below 29 cm⁻¹, and nine tenths below 512, in a spectrum that reaches 661 and whose widest gap runs from 568 to 638. Half is carried by free paths of over 1.7 nm, in modes that hold 0.98% of the heat capacity. Half is carried by phonons that are faster than 1.4 km/s, and half by those that live longer than 0.98 ps. These medians follow whichever modes still carry the heat, so more scattering can raise them.", "By frequency, in steps of 100 cm⁻¹ from zero, the shares of the heat are 78, 0, 0, 1, 6 and 12%, with 1% above 600. By branch, counted from the lowest at each wavevector, the first 6 carry 26, 17, 16, 7, 2 and 3%, and the other 78 together 29%.", "These are the 8 modes with the largest shares of the heat on this mesh of 175 wavevectors, each with its number of equivalent wavevectors, its frequency, speed and lifetime, and their joint share: branch 3 at q = (1/5, 0, 0), ×2, 15 cm⁻¹, 2.2 km/s, 6.6 ps, 3.5%; branch 1 at q = (1/5, 0, 0), ×2, 8 cm⁻¹, 1.3 km/s, 15 ps, 2.7%; branch 3 at q = (1/5, 0, 1/5), ×4, 30 cm⁻¹, 2.6 km/s, 1.6 ps, 2.7%; branch 2 at q = (1/5, 1/7, 0), ×4, 15 cm⁻¹, 1.4 km/s, 5.2 ps, 2.5%; branch 1 at q = (1/5, 1/7, 0), ×4, 11 cm⁻¹, 1.3 km/s, 6.5 ps, 2.5%; branch 1 at q = (1/5, 1/7, 1/5), ×8, 17 cm⁻¹, 1.4 km/s, 2.6 ps, 2.3%; branch 1 at q = (0, 1/7, 0), ×2, 13 cm⁻¹, 1.6 km/s, 6.4 ps, 2.3%; branch 1 at q = (0, 0, 1/5), ×2, 12 cm⁻¹, 1.4 km/s, 6.7 ps, 2.2%. The modes nearest Γ also stand for the longer waves that the mesh misses, so their shares, and those of the lowest frequencies, depend on the mesh. The four-phonon rates are sampled at random, so the lifetime and share of a mode that is scattered mostly that way can be far off.", "It would be 21% higher without four-phonon scattering, the same with one isotope of each element, and the same by relaxation times. Tunnelling between modes gives 76% of it, or 0.42 W/(m K), which is left out of the shares of the heat above. Our own correction for the longest sound waves, which phono3py's mesh samples poorly, gives 4% of the conductivity. In grains of 100 nm, whose walls scatter every phonon, it is 0.55 W/(m K), or 98% as much. That includes 0.42 W/(m K) of tunnelling, which was calculated again with the walls' scattering added to the modes' widths. Of the heat in those grains, tunnelling aside, half is carried below 30 cm⁻¹ and nine tenths below 512, and the lowest three branches carry 58%. With tunnelling, the conductivity within such a grain is 0.43 W/(m K) along a, 0.63 along b and 0.59 along c. Tunnelling isn't calculated again for the mean values without four-phonon scattering and with one isotope of each element, but is held at 0.42 W/(m K).", "By the fitted force constants, the lowest optical mode at Γ is 34 cm⁻¹, moving the atoms mostly along c, with 46% of its kinetic energy on Rb, 27% on Se and 27% on F (13% on F2 and 11% on F3); and the lowest mode of the waves that double the cell, at q = (1/2, 0, 0), is 21 cm⁻¹, moving the atoms mostly along c, with 36% of its kinetic energy on Rb, 34% on F (14% on F2 and 14% on F3) and 30% on Se. Under 40 cm⁻¹ the fit can be off by tens of cm⁻¹, and can hide a weak instability. A mode can be low because its atoms are heavy, so these shares needn't show which atom is held most loosely.", "At 600 K its phonons are strongly damped. Heat then also shifts their frequencies, which is left out, and can change the value by a third or more.", "A separate calculation of its harmonic spectrum, by frozen waves, found no imaginary mode at its own wavevectors."]}, "run_times": {"this_property": ["Drawing of randomly displaced supercells: 2 s on 4 vCPUs (AMD EPYC).", "r²SCAN single point, 46 runs: from 6 s (140 atoms, 1 k-point) to 62 s (140 atoms, 4 k-points) on 16 vCPUs, summing to 15 min.", "r²SCAN single point, 8 runs (84 atoms, 2 k-points): 19 to 47 s each on 4 vCPUs (Intel Xeon), summing to 3.7 min.", "r²SCAN DFPT permittivity and Born charges with their ground state (28 atoms, 24 k-points, further k-points of its own for the field's response): 42 s on 16 vCPUs (Intel Xeon).", "phono3py and FourPhonon, phonon Boltzmann transport with three-phonon scattering and randomly sampled four-phonon processes, after a fit of force constants to given forces (28 atoms, 175 three-phonon q-points): 4.8 min on 16 vCPUs (AMD EPYC).", "Together these used 5.8 vCPU-hours."]}}